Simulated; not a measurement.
{"formula": "Y3AgSnS7", "space_group": "P6_3", "property": "band gap under pressure", "method": {"name": "r²SCAN, from cells of slightly less and more volume with the shape and atoms relaxed, at 0 K", "program": "dft", "known_error": "In our tests of r²SCAN on nine mostly stiff crystals without moments, the gap's dE/d ln V was on average 1.0 eV from the measured one and its dE/dP 7 meV per GPa, though a soft crystal's error per GPa can be many times that."}, "notes": ["The slopes leave out spin–orbit coupling, which can change them.", "The remaining notes are on the crystal's structure and ground state.", "r²SCAN puts Cu's and Ag's filled d levels too high, so such a compound's gap is typically 0.6 to 1.1 eV too narrow, and can close."], "values": {"gap_slope_with_pressure_meV_per_GPa": null, "gap_slope_with_log_volume_eV": null, "least_direct_gap_slope_with_log_volume_eV": null, "hydrostatic_bulk_modulus_GPa": null}, "structure": {"cell": {"a": 9.785, "c": 6.264}, "sites": [["Ag", "2a", 0, 0, 0], ["Y", "6c", 0.1535, 0.3628, 0.2445], ["Sn", "2b", "1/3", "2/3", 0.806], ["S", "2b", "1/3", "2/3", 0.4247], ["S", "6c", 0.0847, 0.5626, -0.0108], ["S", "6c", 0.1223, 0.2717, 0.661]], "relaxed_in": "r²SCAN", "starting_structure": "a guess, made by putting other elements into another crystal's structure, and relaxing or resizing it with learned potentials"}, "ground_state": {"method": "r²SCAN", "program": "dft", "energy_above_hull_meV_per_atom": 41, "band_gap_eV": 1.91, "band_gap_with_spin_orbit_eV": 1.91, "magnetic_order": "none"}, "notes_on_the_results": {"notes": ["Under pressure the structure rearranges, with atoms moving by up to 0.14 Å, so the numbers that follow may be far off, and don't count as results. With 2% less and more volume (steps of 0.02 in ln V), and the shape and atoms relaxed, the pressure changes by +1.26 and −1.04 GPa, which is a bulk modulus of 57.6 GPa. Each 1% of volume changes a by 0.39% and c by 0.22%. The r²SCAN gap changes by −75 meV when squeezed and by +48 meV when stretched. Those make no single slope. The squeezed side alone gives a dE/d ln V of 3.75 eV and the stretched side 2.38, and neither counts as a result. The least direct gap changes by −17 meV when squeezed and by +20 meV when stretched, so its dE/d ln V is 0.91 eV and its dE/dP is −15.8 meV per GPa."]}, "run_times": {"this_property": ["r²SCAN relaxation in a fixed cell, 7 runs (24 atoms, 96 k-points): from 19 s (3 steps) to 56 s (7 steps) on 16 vCPUs (AMD EPYC), summing to 3.9 min.", "r²SCAN single point with band energies, 3 runs (24 atoms, 36 k-points, bands at 34 k-points): 18 to 19 s each on 16 vCPUs (AMD EPYC), summing to 56 s.", "Together these used 77 vCPU-minutes."]}}